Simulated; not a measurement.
{"step": "HCOOH* + F* → HCOO* + HF*", "covered_by": "F*, 8 in the cell, or 7.1 a nm²", "face": "Mo(110)", "about": "Part of a network of reactions for the thermal atomic layer deposition of Mo on itself. The slab was cut from the crystal at rev-vdW-DF2's lattice (a = 3.149 Å), and is 6.7 Å thick, with its lowest 50% of atoms held. In rev-vdW-DF2's tests of this slab with Cl, CO and an adatom, a finer k-mesh than the energies' moved an energy of adsorption by up to 0.03 eV (1.5%), a wider cell (where the site was the same) by 0.02 eV (0.8%), and more held layers by 0.02 eV (0.9%), where the percentages are of those energies' mean size. ", "method": "Plane-wave PAW DFT in our DFT code. rev-vdW-DF2 made the structures and vibrations, from starts that learned potentials proposed, and r²SCAN+rVV10, optB88-vdW and RPBE are single points on those structures. optB88-vdW is close kin to rev-vdW-DF2, so their agreement shows little. RPBE has no dispersion, so it binds large fragments too weakly, to the slab and to each other. A star marks what is adsorbed. Energies are electronic, with no zero-point energy unless they say so. PET-MAD ran with D3 dispersion. The slab is Mo64, with its lowest 32 atoms held, in a cell of 1.12 nm² by 22.5 Å, with a dipole correction. Its k-mesh is 2×2 shifted for structures and 3×3 for energies, which are extrapolated from a Gaussian smearing of 0.2 eV. Each energy had a search for lower electronic states. rev-vdW-DF2's also tested for a magnet, and the other methods have spin only where it found one. In a bond or a structure the slab's atoms are marked (s) and the layer's (l), and z is from the slab's highest atom under the layer alone. Atoms count as bonded within 1.22 times the sum of their covalent radii plus 0.1 Å, and hollows of different stacking aren't told apart. Wavenumbers are with the slab held still, so by the reduced mass the stretch of a bond to one of its atoms is too low, by up to about half where that atom is much the lighter. The layer is held still too, so the stretch of a heavy atom's bond to one of its light atoms can be several times too low. The layer's copies are spectators, and whatever the equation names is added to them. Every structure has that same count, which stay whole on the slab but are arranged anew, and its energy is taken against the layer alone, as its own search arranged it, which needn't be the lowest way. What is added can squeeze the spectators into the rest of a small cell, which can cost more than on a wide face at this coverage. Only a metal atom that is added, bare or in a complex, may bond to spectators, and not if one of its ligands is their like. Any other bond to one counts as another species, and so as another step. Whether such a layer would form, or last at a process's temperature, isn't tested here. Each reactant and product is at its lowest found, in a cell of its own with the whole layer.", "the_layer_alone_in_rev-vdW-DF2": {"copies_by_their_bonds": {"F to 2 Mo": 8}}, "search": "The learned potential PET-MAD began 18 scans and 40 guesses with the bonds half made, tried tops in 80 further arrangements of the spectators, and refined the lowest. DFT tried 3 of its lowest paths, and a lower one may exist. Moves between sites, of the spectators too, are taken to be faster than the step.", "known_errors": ["Against 15 barriers of small molecules on Ru, Rh, Ir and NiAl, derived from measurements (three are those of functionals that match molecular beams, one of them RPBE), the mean absolute error was 0.41 eV (46% of the mean size) in rev-vdW-DF2, 0.50 (55%) in r²SCAN+rVV10, 0.35 (39%) in optB88-vdW and 0.16 (18%) in RPBE. On average rev-vdW-DF2 put the 7 from the gas 0.56 eV (77%) too low, the 5 splittings on the surface 0.29 eV (31%) too low and the 3 recombinations 0.28 eV (22%) too high. In rev-vdW-DF2, 29 differences between them of over 0.2 eV (0.87 on average) were 58% off, and 86% had the right sign. So rev-vdW-DF2 missed our pass mark (0.2 eV and 25%, with differences under 50% off and 85% right in sign). RPBE met it. Trends between faces are barely tested. No measured case had a halogen, a precursor or a large ligand, or was on Mo or a silicide.", "That check is of clean faces. Among spectators only two values were checked, water's binding among O on Ru and CO's barrier to burning among O on Rh (with 0.44 of a layer, against the measured 0.5), and the mean absolute error was 0.18 eV (20% of the mean size) in rev-vdW-DF2, 0.33 (37%) in r²SCAN+rVV10, 0.18 (21%) in optB88-vdW and 0.27 (30%) in RPBE. These are too few for a pass.", "A lower arrangement may exist. A fragment that is no step's reactant has seldom had such a start.", "Of 161 random states and tops on covered faces, a search twice as long from another seed found one lower by over 0.1 eV for 29 (18%), by 1.12 eV at most, and only a higher one for 25. It found one for 1 of the 2 that had none.", "In 14 random cases with no spin in the narrower cells, VASP's r²SCAN+rVV10 gave the saddles' heights over their two ends within 0.008 eV of this program's on average (1.0% of their mean size), and 0.04 eV at worst."], "outcome": "The top is a saddle that was converged on DFT's forces, with a negative curvature along its mode. DFT relaxations from its two sides gave the structures before and after it. Those could stop at 0.05 eV/Å, so either may be a shelf and no true minimum.", "top_above_the_reactants_eV": {"covered": {"rev-vdW-DF2": 0.4, "r²SCAN+rVV10": 0.46, "optB88-vdW": 0.42, "RPBE": 0.47, "range": "0.07 eV, 16% of their mean size (0.06 eV without RPBE)"}, "clean": {"r²SCAN+rVV10": 0.43, "optB88-vdW": 0.4, "RPBE": 0.38}}, "top_above_the_products_eV": {"covered": {"rev-vdW-DF2": 0.1, "r²SCAN+rVV10": 0.08, "optB88-vdW": 0.06, "RPBE": 0.24, "range": "0.18 eV, 150% of their mean size (0.04 eV without RPBE)"}, "clean": {"r²SCAN+rVV10": -0.21, "optB88-vdW": -0.22, "RPBE": -0.01}}, "reaction_energy_eV": {"covered": {"rev-vdW-DF2": 0.3, "r²SCAN+rVV10": 0.38, "optB88-vdW": 0.36, "RPBE": 0.23, "range": "0.15 eV, 47% of their mean size (0.08 eV without RPBE)", "signs": "agree"}, "clean": {"rev-vdW-DF2": 0.54, "r²SCAN+rVV10": 0.64, "optB88-vdW": 0.62, "RPBE": 0.4}}, "rise_of_the_top_from_the_clean_face_eV": {"r²SCAN+rVV10": 0.28, "optB88-vdW": 0.74, "RPBE": 1.14, "signs": "agree"}, "rates": {"about": "By transition-state theory, at kT/h over the highest in free energy of the top and the two sides, with no tunnelling, diffusion or count of equivalent paths. Where two fragments meet, a constant is per site, and is to be multiplied by both coverages. The adsorbate's atoms vibrate harmonically on a rigid slab, with imaginary modes and those under 50 cm⁻¹ raised to that, which understates the entropy of what is loosely bound. They leave out the layer's own vibrations and the entropy of its arrangements.", "°C": [200, 300, 400], "forward": {"rev-vdW-DF2_zero_point_change_to_the_top_eV": -0.08, "rev-vdW-DF2_prefactor_over_the_top_at_300_°C_per_s": "3.9e+12", "log10_rate_constant_per_s": {"rev-vdW-DF2": [9.2, 9.8, 10.2], "r²SCAN+rVV10": [8.6, 9.3, 9.8], "optB88-vdW": [9.0, 9.6, 10.1], "RPBE": [8.5, 9.2, 9.7], "range": [0.7, 0.6, 0.5], "range_without_RPBE": [0.6, 0.5, 0.4]}}, "backward": {"rev-vdW-DF2_zero_point_change_to_the_top_eV": -0.06, "rev-vdW-DF2_prefactor_over_the_top_at_300_°C_per_s": "6.0e+12", "log10_rate_constant_per_s": {"rev-vdW-DF2": [12.3, 12.4, 12.5], "r²SCAN+rVV10": [12.5, 12.6, 12.7], "optB88-vdW": [12.7, 12.8, 12.8], "RPBE": [10.9, 11.2, 11.5], "range": [1.8, 1.6, 1.3], "range_without_RPBE": [0.4, 0.4, 0.3]}}}, "in_rev-vdW-DF2": {"apart": {"HCOOH*": "O to 2 Mo; C to 2 Mo; O to 1 Mo", "F*": "F to 2 Mo", "HF*": "F to 1 Mo", "HCOO*": "O to 2 Mo (×2); C to 2 Mo"}, "along_the_path": {"before": {"eV_against_the_top_on_the_structures_mesh": 0.0, "parting_O4–H5_Å": 1.02, "forming_H5–F6_Å": 1.61, "bonded": "O to 2 Mo (×2); C to 2 Mo; F to 1 Mo"}, "top": {"eV_against_the_top_on_the_structures_mesh": 0.0, "parting_O4–H5_Å": 1.08, "forming_H5–F6_Å": 1.35, "bonded": "O to 2 Mo (×2); C to 2 Mo; F to 1 Mo"}, "after": {"eV_against_the_top_on_the_structures_mesh": -0.12, "parting_O4–H5_Å": 1.48, "forming_H5–F6_Å": 1.0, "bonded": "O to 2 Mo (×2); C to 2 Mo; F to 1 Mo"}}, "at_the_top": {"bonds_to_the_slab_Å": {"O1–Mo(s)": [2.13, 2.28], "C2–Mo(s)": [2.25, 2.55], "O4–Mo(s)": [2.18, 2.28], "F6–Mo(s)": [2.06]}, "own_bonds_Å": {"O1–C2": 1.35, "C2–H3": 1.1, "C2–O4": 1.44, "O4–H5": 1.08}, "bader_charge_e": -1.41, "bader_charges_e": {"O1": -1.08, "C2": 0.73, "H3": 0.1, "O4": -1.14, "H5": 0.67, "F6": -0.69}, "work_function_eV": {"the_layer_alone": 5.54, "with_it": 5.0}, "wavenumbers_cm-1": "182i 141 169 192 213 362 381 399 488 582 814 861 970 993 1117 1268 2064 3023", "to_the_nearest_spectators_Å": ["O1–F(l) 2.52", "O4–F(l) 2.73", "O4–F(l) 2.91"], "structure_Å": "O1 0.00 0.00 1.76; C2 0.93 -0.98 1.91; H3 1.51 -0.95 2.84; O4 0.38 -2.28 1.67; H5 0.45 -3.24 2.18; F6 0.27 -4.57 2.08; Mo(s) -1.56 0.20 0.11; Mo(s) 1.19 0.20 0.01; Mo(s) 1.97 -2.36 0.04; Mo(s) -0.87 -2.28 -0.12; Mo(s) 0.20 -4.99 0.06; F(l) -1.34 2.11 1.40; F(l) 2.79 -3.56 1.66; F(l) -2.32 -3.34 1.47"}}, "notes": ["Where a top lies below the reactants or the products, the barrier is only the rise to the higher of those."], "doubts": ["Some of these results are doubtful; see the notes after them."], "notes_on_the_results": {"doubts": ["In rev-vdW-DF2 1 of 5 starts of HF* didn't stay as they were. The lowest of those bonded to a spectator, or changed or pushed off one, 0.15 eV below the given state, which may be short-lived."]}, "run_times": ["a search for a fragment's layers with the learned potential PET-MAD (90 atoms): 5,253 s on 16 vCPUs (AMD EPYC).", "anneals by molecular dynamics, and relaxations with a learned potential, and not DFT (72 atoms): 98 s on one shared H100.", "relaxations with a learned potential, and not DFT (72 atoms): 1 s on one shared H100.", "rev-vdW-DF2 relaxation of a slab in our DFT code, 5 runs (72 atoms): 40 to 88 s each on 16 vCPUs (AMD EPYC, Intel Xeon).", "rev-vdW-DF2 single point on a slab in our DFT code, with a search for lower electronic states, 3 runs (72 to 78 atoms): 21 to 550 s each on 16 vCPUs (AMD EPYC, Intel Xeon).", "a search for a fragment's poses with the learned potential PET-MAD (69 atoms): 295 s on 16 vCPUs (AMD EPYC).", "a search for a step's saddles with the learned potential PET-MAD, 2 runs (70 to 78 atoms): 1,181 to 1,550 s each on 16 vCPUs (AMD EPYC).", "a search for a fragment's poses among spectators with the learned potential PET-MAD (77 atoms): 228 s on 16 vCPUs (AMD EPYC).", "rev-vdW-DF2 search for a saddle and its ends in our DFT code, with the learned potential PET-MAD choosing the steps (78 atoms): 589 s on 16 vCPUs (AMD EPYC).", "r²SCAN+rVV10 single point on a slab in our DFT code, with a search for lower electronic states, 2 runs (72 to 78 atoms): 111 to 241 s each on 16 vCPUs (AMD EPYC).", "optB88-vdW single point on a slab in our DFT code, with a search for lower electronic states, 2 runs (72 to 78 atoms): 48 to 203 s each on 16 vCPUs (AMD EPYC, Intel Xeon).", "RPBE single point on a slab in our DFT code, with a search for lower electronic states, 2 runs (72 to 78 atoms): 32 to 73 s each on 16 vCPUs (AMD EPYC, Intel Xeon).", "rev-vdW-DF2 force constants of an adsorbate by finite differences in our DFT code (78 atoms): 593 s on 16 vCPUs (AMD EPYC)."]}